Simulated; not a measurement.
{"formula": "Sr5Rh2", "space_group": "C2/c", "property": "Bader charges", "method": {"name": "r²SCAN, with Bader's analysis of the density", "program": "our DFT code", "known_error": "In our tests on over 100 crystals, our DFT code's and VASP's mean charges of an element differed by 0.01 e in the median, and by about 0.3 e at most, in perchlorates, where our DFT code's match a calculation with all the electrons."}, "notes": ["Sites are numbered by element in the order of the structure's list, and are given only where an element's atoms differ by 0.05 e or more.", "A Bader charge is not an oxidation state: in a salt it's usually smaller, and in an alloy it also counts how the atoms share the space.", "Our own script averages the atoms' charges, and gives any maximum of the density on a bond between two like atoms of a non-metal or metalloid to those atoms.", "Electrons between the atoms, as in an electride, count as an atom's unless the density has a maximum there."], "structure": {"cell": {"a": 17.177, "b": 7.036, "c": 7.988, "beta": 96.68}, "sites": [["Sr", "4e", 0, 0.0625, 0.25], ["Sr", "8f", 0.0896, 0.3976, 0.9139], ["Sr", "8f", 0.2142, 0.0788, 0.325], ["Rh", "8f", 0.1114, 0.2195, 0.5832]], "relaxed_in": "r²SCAN", "starting_structure": "a calculated one from the Alexandria database"}, "values": {"mean_charges_e": {"Sr": 1.03, "Rh": -2.58}, "charges_of_unlike_sites_e": {"Sr1": 1.13, "Sr2": 1.04, "Sr3": 0.98}, "mean_basin_volumes_Å3": {"Sr": 26.8, "Rh": 52.8}}, "ground_state": {"method": "r²SCAN", "program": "our DFT code", "energy_above_hull_meV_per_atom": 0, "magnetic_order": "none"}, "run_times": {"this_property": ["Our DFT code, r²SCAN single point with Bader charges (14 atoms, 192 k-points): 25 s on 16 vCPUs (AMD EPYC)."]}}